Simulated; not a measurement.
{"formula": "ScOF", "space_group": "Pmmn", "property": "relaxed structure and formation energy", "method": {"name": "r²SCAN+rVV10", "program": "dft", "known_error": "On layered crystals in our tests, it missed measured formation enthalpies by 0.08 eV per atom and volumes by 1.9% on average; but in 131 F-rich crystals, r²SCAN+rVV10, mostly without a U, made every volume smaller than the measured one, by 6% on average. Its competing phases and elements may have used any of our builds. Put on one zero, their energies agreed within 0.13 meV per atom in nine of ten, but about one magnetic run in fifty ended in another state."}, "notes": ["The hull is built from a list of measured and predicted phases of these elements, in the same method. Most of those were relaxed by a learned potential and then loosely by DFT, which in a few left the potential's cell as it was.", "In our tests the cohesive energies of 22 transition metals missed by 0.4 eV per atom on average, and a compound carries its elements' errors in proportion.", "The formation energy is relative to hcp Sc (ferromagnetic in r²SCAN+rVV10, unlike the real metal; the moments lower that metal by about 40 meV per Sc atom), O₂ molecules and F₂ molecules.", "The gap in r²SCAN+rVV10 is typically 20 to 30% too narrow, by our tests."], "values": {"formation_energy_eV_per_atom": -4.067, "energy_above_hull_meV_per_atom": 63, "cohesive_energy_eV_per_atom": 6.72, "band_gap_eV": 5.1, "gap_is_direct": false, "least_direct_gap_eV": 5.14, "density_g_per_cm3": 3.86, "volume_Å3_per_atom": 11.48, "magnetic_order": "none", "dimensions_of_bonding": 3, "is_polar": false, "nearest_neighbours_Å": {"Sc–O": 2.05, "Sc–F": 2.1}, "neighbours": {"Sc": "4 O (2 at 2.05 and 2 at 2.14 Å) and 2 F at 2.10 Å [2 more F at 2.80 Å]", "O": "4 Sc (2 at 2.05 and 2 at 2.14 Å)", "F": "2 Sc at 2.10 Å (105° apart)"}, "shortest_distances_of_other_pairs_Å": {"Sc–Sc": 3.27}, "lowest_mixture_of_other_formulas": [{"formula": "Sc3O2F5", "space_group": "Pnma", "share_of_atoms": 0.667, "formation_energy_eV_per_atom": -4.205, "structure_is_by_analogy": true}, {"formula": "Sc2O3", "space_group": "Ia-3", "share_of_atoms": 0.333, "formation_energy_eV_per_atom": -3.914, "structure_is_from": "the Materials Project"}], "energy_above_that_mixture_meV_per_atom": 41}, "measured": ["Measured on ScOF (P21/c): volume 11.46 Å³/atom (diffraction)."], "structure": {"origin_choice": 2, "cell": {"a": 3.333, "b": 3.858, "c": 5.356}, "sites": [["Sc", "2a", 0.25, 0.25, 0.191], ["O", "2b", 0.25, 0.75, 0.0605], ["F", "2b", 0.25, 0.75, 0.5701]], "relaxed_in": "r²SCAN+rVV10", "before_relaxation": {"source": "a calculated one from the Open Quantum Materials Database", "space_group": "Pmmn", "origin_choice": 2, "cell": {"a": 3.292, "b": 3.986, "c": 5.768}, "sites": [["Sc", "2a", 0.25, 0.25, 0.1718], ["O", "2b", 0.25, 0.75, 0.0675], ["F", "2b", 0.25, 0.75, 0.6064]]}}, "notes_on_the_results": {"notes": ["DFT reaches this structure both by itself and after a learned potential has taken the relaxation's first steps. No distortion of lower symmetry was looked for, except any that an order of spins or orbitals brings, so the crystal may be unstable against one.", "Through its 4 O and 2 F, Sc shares edges with 6 Sc, and corners with 2 Sc (Sc–O–Sc 140°).", "The strongest bonds, judged by their lengths, form a three-dimensional network only if contacts that aren't among the listed neighbours are counted too, of which the shortest is Sc–F at 2.80 Å.", "The crystal lies 63 meV per atom above another structure of this formula, one from the Materials Project in space group P2_1/c. That structure has a formation energy of −4.130 eV per atom and 11.3 Å³ per atom, and is listed with 12 atoms in its primitive cell. On its own mesh of k-points, that structure's gap is 5.1 eV in r²SCAN+rVV10.", "No moments survive from a start with parallel spins.", "The band gap is indirect, from the zone-boundary point k = (0, 0, 0.5) to the zone-boundary point k = (0, 0.5, 0). The least direct gap lies at Γ. Here k is in the reciprocal axes of the conventional cell."]}, "run_times": {"relaxation_and_ground_state": ["The learned potential PET-MAD, first guess at the structure, which DFT may not use (6 atoms): 17 s on 4 vCPUs (AMD EPYC).", "r²SCAN+rVV10 single point, 2 runs (6 atoms, 120 k-points, spin-polarised): 5 to 7 s each on 4 vCPUs (AMD EPYC).", "r²SCAN+rVV10 relaxation, 3 runs (6 atoms): from 8 s (90 k-points, 7 steps) to 10 s (120 k-points, 9 steps) on 4 vCPUs (AMD EPYC), summing to 27 s.", "r²SCAN+rVV10 relaxation (6 atoms, 560 k-points, 2 steps): 4 s on 16 vCPUs (AMD EPYC).", "r²SCAN+rVV10 single point with band energies, 2 runs (6 atoms, 120 k-points): 5 s (bands at 18 k-points) and 6 s (bands at 166 k-points) on 4 vCPUs (AMD EPYC).", "Together these used 5.5 vCPU-minutes."]}}